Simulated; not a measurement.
{"property": "formation energy and charge levels of a defect in a 2D semiconductor or insulator", "host": "monolayer WS₂ (2H) under 2% biaxial compression", "formula": "WS2", "defect": "Se on a site of S", "symbol": "Se_S", "series": ["Atoms on a site of S, in monolayer WS₂ under 2% biaxial compression, with what is put in changing", "Se_S in monolayer WS₂, with the biaxial strain changing"], "method": "Plane-wave PAW DFT in our DFT code, on a free-standing monolayer that repeats only in its plane, with no symmetry and no vibrations. r²SCAN+rVV10 made 59 rough relaxations in a cell of 48 sites at one k-point, from different sites, remade bonds, random moves and net spins, and from the lowest neutral shapes among 120 relaxations in a learned potential. The search had no starts from the learned potential PET-MAD. In 3,051 other cases its starts gave a neutral form over 0.1 eV (4% of a typical gap) below the other first starts' in 1.0%, and such a form of another defect in 2.4%. That test covered only neutral states. r²SCAN+rVV10 relaxed the lowest few at each charge in the main cell of 108 sites at Γ, and HSE06, which has no dispersion here, relaxed the lowest few of those, and each charge's shape at the next. r²SCAN+rVV10 also tried HSE06's lowest. rev-vdW-DF2 relaxed only r²SCAN+rVV10's lowest, or failing that HSE06's. Each of these three functionals has its own lattice, which is strained and held. Forces were brought under 0.025 eV/Å. The charges from −2 to +2 were tried. The screened hybrid is a single point on HSE06's structure. It is r²SCAN with a share of exact exchange that follows the sheet's calculated screening, from 7% at short range to 100% at long range. Spin–orbit coupling is only in the values that name it, which are single points with any moment along the normal. Each listed charge's lowest state in the main cell was tested by our DFT code's search for lower electronic states. A charged cell is corrected to a lone defect by our own form of the dielectric-slab correction (after Komsa and others, Phys. Rev. X 4, 031044), with r²SCAN+rVV10's static polarisabilities and the far atoms' potentials.", "lab_check_and_known_error": "This kind missed its lab check for levels, sites and ionisation energies, and passed it for the type of doping. The levels were measured by tunnelling in Mo and W dichalcogenides on substrates, while these sheets are free, and are themselves uncertain by 0.1 to 0.35 eV. With spin–orbit shifts added, HSE06's one-electron levels missed 21 measured depths by 0.30 eV on average (14% of the gap, against a mark of 10%), mostly by being shallower, and ordered 87% of clearly different pairs rightly. Its charge transition levels missed 12 by 0.29 eV (15%), the screened hybrid's by 0.27 (14%), and both ordered only 55% rightly. HSE06 had the measured type of doping in 24 of 26 cases, and the site, shape or spin in 10 of 14, some of them measured on thicker crystals, and two hosts' ionisation energies missed by 3% on average. Before doubtful measurements were set aside those were 25 of 29, 10 of 15 and, for three hosts, 6%. No formation energy was checked against a measurement. In r²SCAN+rVV10, and mostly in Mo and W dichalcogenides, a cell about twice as large moved formation energies and levels by 0.02 eV on average (under 1% of the mean energy or gap), though a shallow carrier's can move by 0.2. In that functional VASP repeated 49 formation energies to 0.02 eV on average (0.7% of their mean size), and 99 levels to under 0.01 eV (0.3% of the gap). In 59 cases from across this kind, a search with three times the starts found an HSE06 state that was over 0.1 eV lower (4% of a typical gap) at 10 of 195 charges, by up to 0.85 eV, though at none in a Mo or W dichalcogenide.", "definitions": "A defect counts as named while its guests stay near their sites and no other atom leaves its own by most of a bond. Other defects of the same atoms, such as swaps, weren't searched in full. Charge transition levels are thermodynamic, between the lowest shapes and spins found at each charge, and include the weakly screened energy of charging a sheet in vacuum. Of the band gaps, only the screened hybrid's and G₀W₀'s have that energy too, so a level just beyond another method's edge (a negative depth) can be inside a free sheet's gap. The screened hybrid's depths can be a few tenths of an eV too large, as its gap is mostly wider than G₀W₀'s and lacks spin–orbit coupling. A substrate or a dielectric would narrow the gap, and make donors and acceptors shallower. A carrier spreads over the cell if its mean weight on the outer half of the atoms is over 60% of that on all. A charge that is only such a carrier isn't counted, and a method that doesn't hold a charge has no value for its levels. A defect that is positive at mid-gap acts as a donor, and one that is negative as an acceptor, while a neutral one may still be a deep trap. There two charges are given where a level lies within 0.1 eV, and a neutral defect's spread carrier counts as given up. The screening length is 2π times the in-plane polarisability. One-electron levels are Kohn–Sham eigenvalues above that method's valence band, aligned by the far atoms with no charge correction. They're among the ten bands on either side of the last filled one, less those that spread over the cell. Without spin or spin–orbit coupling each holds two electrons. HSE06's solid reservoirs have r²SCAN+rVV10's cells, which are scaled to its own minimum unless they hold layers, chains or molecules. In a limit that is rich in one of the host's elements, the monolayer sets the other's, and no further compound is considered. A method in which the monolayer is unstable against its elements has no such limits. Heights count from the bent sheet, and nearest atoms are in Å from the defect's middle, with z along the normal. Moments are Hirshfeld's. A small v is a vacancy.", "notes": ["At the charge +2, r²SCAN+rVV10 didn't hold a further hole at the defect.", "At the charge +1, r²SCAN+rVV10 didn't hold a further hole at the defect.", "At the charge -1, HSE06 didn't hold a further electron at the defect.", "At the charge -2, r²SCAN+rVV10 didn't hold a further electron at the defect."], "host_values": {"lattice_constants_Å": {"HSE06": [3.096], "r²SCAN+rVV10": [3.107], "rev-vdW-DF2": [3.11]}, "bonds_in_HSE06_Å": {"W–S": [2.39]}, "band_gap_eV": {"HSE06": 2.55, "screened hybrid": 3.12, "r²SCAN+rVV10": 2.11, "rev-vdW-DF2": 1.87, "r²SCAN+rVV10 with spin–orbit coupling": 1.76}, "valence_band_from_the_vacuum_eV": {"HSE06": -6.03, "screened hybrid": -6.36, "r²SCAN+rVV10": -5.87, "rev-vdW-DF2": -5.84, "r²SCAN+rVV10 with spin–orbit coupling": -5.65}, "static_screening_length_in_r²SCAN+rVV10_Å": 36.9, "formation_energy_eV_per_formula_unit": {"HSE06": -2.7, "r²SCAN+rVV10": -2.5, "rev-vdW-DF2": -2.45}}, "formation_energy_when_neutral_eV": {"from solid Se (P3_121) and α-S": {"HSE06": 0.48, "r²SCAN+rVV10": 0.54, "rev-vdW-DF2": 0.57}, "on the two limits": "They are lower bounds, since a guest's own compounds with the host's elements may form first, which can raise them by several eV.", "W-rich, with Se from solid Se (P3_121)": {"HSE06": -0.87, "r²SCAN+rVV10": -0.71, "rev-vdW-DF2": -0.65}, "S-rich, with Se from solid Se (P3_121)": {"HSE06": 0.48, "r²SCAN+rVV10": 0.54, "rev-vdW-DF2": 0.57}}, "charge_with_the_Fermi_level_at_mid_gap": {"HSE06": "0", "screened hybrid": "0", "r²SCAN+rVV10": "0", "rev-vdW-DF2": "0"}, "charges_stable_within_the_gap": {"HSE06": [0], "screened hybrid": [0]}, "charge_transition_levels": [], "agreement_of_the_methods": "HSE06, r²SCAN+rVV10 and rev-vdW-DF2 agree on the sign of the formation energy from the elements, and span 0.09 eV, or 16% of the largest. HSE06, screened hybrid, r²SCAN+rVV10 and rev-vdW-DF2 agree on its charge at mid-gap.", "states": [{"charge": 0, "method": "HSE06", "net_spin_μB": 0, "structure": "One Se lies 0.18 Å outwards from a site of S, with 3 W at 2.51 Å.", "Bader_charges_e": ["Se -0.50"], "one_electron_levels_in_the_gap_eV": {"HSE06": [], "r²SCAN+rVV10 with spin–orbit coupling": []}, "nearest_atoms": ["Se 0.00 0.00 1.79", "W 0.00 -1.80 0.04", "W -1.56 0.90 0.04", "W 1.56 0.90 0.04", "S 0.00 0.00 -1.51", "S 1.56 -2.70 1.60", "S 3.12 0.00 1.60", "S -3.12 0.00 1.60", "S -1.56 -2.70 1.60", "S -1.56 2.70 1.60", "S 1.56 2.70 1.60"]}], "run_times": ["r²SCAN+rVV10 single point in our DFT code (48 atoms): 15 s on 4 vCPUs (AMD EPYC).", "r²SCAN+rVV10 rough relaxations of the search, up to eight in turn, in our DFT code, 14 runs (48 atoms): 38 to 1,181 s each on 4 vCPUs (AMD EPYC, AMD EPYC 9755, Intel Xeon).", "relaxations with a learned potential, and not DFT (48 atoms): 7 s on one shared H100.", "r²SCAN+rVV10 single point in our DFT code, 3 runs (108 atoms): 39 to 56 s each on 16 vCPUs (Intel Xeon, Intel Xeon 6975P-C).", "r²SCAN+rVV10 relaxation in our DFT code, 7 runs (108 atoms): 69 to 179 s each on 16 vCPUs (AMD EPYC 9755, Intel Xeon 6975P-C).", "HSE06 single point in our DFT code (108 atoms): 9 s on one H200.", "HSE06 relaxation in our DFT code, 2 runs (108 atoms): 14 to 17 s each on one H100.", "HSE06 search for a lower electronic state in our DFT code (108 atoms): 34 s on one H100.", "r²SCAN+rVV10 search for a lower electronic state in our DFT code (108 atoms): 215 s on 16 vCPUs (AMD EPYC 9755).", "screened hybrid single point in our DFT code (108 atoms): 482 s on 16 vCPUs (AMD EPYC).", "screened hybrid single point with a search for a lower electronic state in our DFT code (108 atoms): 33 s on one H100.", "rev-vdW-DF2 single point in our DFT code (108 atoms): 51 s on 16 vCPUs (AMD EPYC 9755).", "rev-vdW-DF2 relaxation with a search for a lower electronic state in our DFT code (108 atoms): 69 s on 16 vCPUs (Intel Xeon 6975P-C).", "r²SCAN+rVV10 spin–orbit single point in our DFT code (108 atoms): 10 s on one H100.", "r²SCAN+rVV10 spin–orbit single point with a search for a lower electronic state in our DFT code (108 atoms): 16 s on one H100."]}